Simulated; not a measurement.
{"formula": "MgB2S4", "space_group": "P2_1/c", "property": "refractive index and optical absorption", "method": {"name": "r²SCAN by independent particles, moved to HSE06's gap, without excitons, local fields, phonons or spin–orbit coupling", "program": "dft", "known_error": "In our tests on 54 crystals with direct gaps over 1.2 eV, it missed the refractive index measured below the gap by 3% on average, while Abbe numbers were about a quarter too high, and absorption near the edge was often only half the measured."}, "notes": ["Coordinates of k are in the reciprocal axes of the conventional cell.", "The remaining notes are on the crystal's structure and ground state.", "The gap in r²SCAN is typically 20 to 30% too narrow, by our tests."], "caution": "The crystal's structure or ground state is in some doubt; see the notes after the results.", "structure": {"cell": {"a": 6.071, "b": 14.557, "c": 6.133, "beta": 112.87}, "sites": [["Mg", "4e", 0.051, 0.1564, 0.2606], ["B", "4e", 0.45, 0.7275, 0.8793], ["B", "4e", 0.423, 0.0782, 0.888], ["S", "4e", 0.2448, 0.7413, 0.054], ["S", "4e", 0.266, 0.5341, 0.4045], ["S", "4e", 0.2954, 0.1833, 0.9978], ["S", "4e", 0.5769, 0.6058, 0.9168]], "relaxed_in": "r²SCAN", "starting_structure": "a guess, made by putting other elements into another crystal's structure, and relaxing or resizing it with learned potentials"}, "values": {"refractive_index_at_long_wavelengths": 2.22, "electronic_permittivity": 4.92, "refractive_index_at_589_nm": 2.29, "refractive_index_at_589_nm_by_polarisation": {"nearly perpendicular to the bc plane": 2.27, "at 5° from c": 2.27, "along b": 2.32}, "birefringence_at_long_wavelengths": 0.045, "birefringence_at_589_nm": 0.051, "abbe_number": 25, "onset_of_direct_absorption_at_1_per_μm_eV": 4.33, "onset_above_band_gap_eV": 0.3, "onset_of_direct_absorption_at_10_per_μm_eV": 4.95, "direct_absorption_at_589_nm_per_μm": 0, "efficiency_of_an_ideal_solar_cell_0.5_μm_thick_by_direct_absorption_percent": 0.0}, "ground_state": {"method": "r²SCAN", "program": "dft", "energy_above_hull_meV_per_atom": 61, "magnetic_order": "none"}, "notes_on_the_results": {"notes": ["Every transition is moved up by 0.65 eV, which makes the least direct gap 4.05 eV, as in HSE06. The band gap in HSE06 is 4.03 eV, and without phonons nothing is absorbed between the two.", "The transition across r²SCAN's least direct gap, at a point near k = (0.26, 0, −0.21), is forbidden or nearly so: its Kane energy 2|p|²/m is under 0.01 eV. The first transition at that point whose mean Kane energy is 1 eV or more lies 1.19 eV higher.", "Some polarisation reaches 1 per μm at 4.27 eV, and at 4.38 eV all of them do, a spread of 0.12 eV. The first polarisation lies along b and the last at 45° from c, 90° apart.", "Up to 11 eV, the mean ε₂, smoothed by 0.1 eV, has a peak of 10 at 8.1 eV.", "The onsets share the error of HSE06's gap. In our tests on crystals other than halides to which it gave 4 to 6 eV, HSE06 missed 14 measured band gaps by 0.4 eV on average, nearly always too narrow, and 28 edges of absorption by as much, either way.", "The remaining notes are on the crystal's structure and ground state.", "The crystal's relaxation moved far from the starting structure."]}, "run_times": {"this_property": ["HSE06 single point with band energies (28 atoms, 12 k-points, bands at 11 k-points): 31 s on 16 vCPUs (AMD EPYC).", "r²SCAN single point with independent-particle optics (28 atoms, 48 k-points, 179 bands, k·p interpolation between the k-points): 37 s on 16 vCPUs (AMD EPYC).", "r²SCAN single point with independent-particle optics (28 atoms, 48 k-points, 1 k-point for the optics, 48 empty bands): 15 s on 16 vCPUs (AMD EPYC).", "Together these used 22 vCPU-minutes."]}}